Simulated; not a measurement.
{"material": "amorphous Sb₁₂Ge₁₁As₆Te₇₁", "family": "selector and phase-change alloys", "design": {"base": "Te", "second": "Sb", "second_percent": 12, "third": "As", "third_percent": 6, "fourth": "Ge", "fourth_percent": 11}, "nominal_atomic_percent": {"As": 6.0, "Ge": 11.0, "Sb": 12.0, "Te": 71.0}, "method": "One cell of this glass, which learned potentials quenched from the melt and DFT then relaxed. One cell's values scatter about the glass's. The melts were cooled under a load, which was chosen to bring six trial glasses near their measured densities. So fast a quench leaves more disorder than a real glass has, and the composition may really crystallise or unmix. VASP then calculated the cells in r²SCAN+rVV10 at one k-point, without spin. A learned potential proposes how the ions follow a strain or a field, and directions in which it slides are pinned. That can leave one cell's modulus a fifth too high. The moduli are Voigt's averages, an upper bound. Neighbours are counted within 0.4 Å of the sum of their covalent radii but not across four-membered rings, and their means are over the atoms. The mean bond length averages each kind of bond's median. The formation energy is from the elements' crystals and molecules, with no correction. The electrons' responses are plain r²SCAN's. The spectrum is of independent electrons on a finer mesh, with the empty bands raised by HSE06's shift. Tauc's line is fitted where α is 100,000 to 400,000 per cm. The index is at 1550 nm, from that spectrum alone. The index leaves out the defects' absorption, below the Tauc gap or under 0.25 eV in r²SCAN. A nearly gapless cell's index can be a fifth from the others'.", "check_against_measurements": {"summary": "Against measurements on chalcogenide films and glasses, this method's mean error, and its root-mean-square error in a change, were: density 3% low and 4% (32 cases, and 1 with no value); Young's modulus 14% low and 20% (32 cases); index 7% high and 11% (18 cases); dielectric constant κ 4% high and 24% (8 cases, and 2 with no value); Tauc gap 22% low and 29% (27 cases). Over amorphous materials of all sorts, they were 1% high and 2% for 50 bond lengths, and 1% high and 13% for 53 coordination numbers. Between like materials the Tauc gap did no better than predicting no change. There were too few cases to judge dielectric constant κ. No formation energy or thermal conductivity was compared.", "properties": {"density": {"bar": "met", "least_change_taken_as_resolved": "10%"}, "Young's modulus": {"bar": "missed, with an error in a change of 20%, against a bar of 13% and 44% for predicting no change", "least_change_taken_as_resolved": "22%"}, "refractive index": {"bar": "missed, with an error in a change of 11%, against a bar of 3.5% and 22% for predicting no change", "least_change_taken_as_resolved": "13%"}, "mean bond length": {"bar": "missed, with an error in a change of 2.7% among films, against a bar of 2% and 22% for predicting no change", "least_change_taken_as_resolved": "4%"}, "mean coordination number": {"bar": "missed, with an error in a change of 13% (15% among films), against a bar of 10% and 69% for predicting no change", "least_change_taken_as_resolved": "17%"}}, "failed": {"Tauc gap, between like materials": "an error in a change of 29%, against a bar of 9% and 24% for predicting no change"}}, "atoms_in_the_cell": {"As": 6, "Ge": 11, "Sb": 12, "Te": 71}, "density_g_per_cm3": 5.758, "youngs_modulus_gpa": 22.813, "mean_coordination": 2.5, "mean_bond_length_angstrom": 2.812, "formation_energy_ev_per_atom": 0.069, "refractive_index": 5.253, "tauc_gap_ev": 0.443, "bulk_modulus_gpa": 19.122, "shear_modulus_gpa": 8.766, "hse06_gap_between_levels_at_gamma_ev": 0.288, "failures": ["It gave no response to a field. Its gap in r²SCAN is under 0.25 eV, which is too narrow for a finite field."], "structure_from_the_learned_potential": {"cubic_cell_side_angstrom": 14.874, "positions_angstrom": {"As": [[14.799, 11.327, 14.147], [6.416, 4.313, 7.098], [10.23, 5.187, 14.319], [0.528, 9.335, 7.596], [13.454, 1.836, 8.486], [5.515, 11.874, 6.801]], "Ge": [[5.337, 2.305, 4.671], [2.764, 5.335, 4.708], [9.443, 12.716, 14.088], [1.114, 8.113, 12.031], [7.482, 5.803, 11.332], [11.94, 2.887, 10.109], [7.784, 8.171, 13.913], [10.319, 2.392, 1.64], [12.381, 4.934, 6.683], [3.579, 6.502, 0.863], [5.507, 10.966, 0.272]], "Sb": [[0.632, 3.124, 12.436], [8.66, 13.857, 5.897], [1.835, 13.77, 4.416], [0.522, 10.267, 3.659], [12.877, 12.851, 13.001], [7.216, 8.431, 7.248], [12.613, 12.376, 6.405], [1.124, 5.233, 8.354], [7.206, 5.812, 3.425], [4.111, 9.084, 3.952], [14.549, 2.381, 1.992], [4.462, 8.118, 11.871]], "Te": [[13.468, 6.33, 8.817], [6.016, 6.046, 13.5], [4.598, 3.624, 10.642], [2.096, 1.181, 2.793], [0.556, 13.24, 8.23], [7.805, 2.989, 5.211], [9.245, 0.22, 2.815], [1.907, 7.199, 2.86], [6.65, 10.497, 4.855], [4.97, 9.753, 8.264], [9.47, 7.54, 11.799], [4.877, 13.559, 14.609], [11.627, 10.814, 2.5], [11.384, 14.12, 0.211], [13.459, 8.445, 12.41], [1.729, 4.288, 0.267], [12.569, 1.069, 3.816], [2.893, 11.215, 2.28], [7.74, 13.944, 12.433], [4.007, 2.675, 14.769], [13.726, 6.321, 4.794], [6.671, 0.491, 1.763], [13.214, 9.422, 5.993], [12.836, 4.653, 11.816], [2.062, 10.993, 6.153], [8.044, 11.596, 1.206], [4.62, 12.696, 10.42], [2.672, 8.62, 14.179], [6.418, 10.193, 12.634], [11.055, 1.011, 11.738], [4.259, 0.035, 8.818], [9.6, 7.396, 4.149], [14.095, 12.858, 3.605], [2.051, 5.782, 11.115], [10.853, 0.16, 7.189], [11.611, 11.619, 9.114], [9.808, 3.81, 8.939], [8.634, 3.451, 11.478], [1.053, 0.551, 6.518], [7.687, 12.377, 8.219], [0.361, 3.948, 4.762], [3.309, 1.69, 12.252], [2.218, 7.44, 6.848], [5.589, 6.516, 5.714], [6.379, 1.588, 9.814], [4.071, 3.035, 6.839], [2.943, 12.889, 12.713], [9.389, 14.569, 9.878], [8.601, 9.489, 9.886], [11.936, 3.081, 14.171], [11.388, 3.575, 3.737], [4.571, 4.023, 2.837], [10.771, 10.986, 12.693], [13.484, 14.467, 9.941], [9.897, 6.179, 6.663], [0.887, 2.36, 9.624], [5.952, 8.07, 1.964], [10.885, 9.029, 8.259], [1.101, 13.264, 0.526], [5.179, 14.638, 4.28], [14.514, 0.879, 14.188], [13.915, 6.418, 14.533], [7.746, 1.46, 13.952], [8.337, 4.095, 0.923], [11.639, 6.566, 1.286], [14.033, 10.859, 10.355], [2.227, 9.902, 10.563], [5.949, 6.585, 9.365], [13.783, 9.739, 1.102], [9.664, 9.14, 1.086], [10.116, 11.543, 5.188]]}}, "structure_relaxed_by_dft": {"cubic_cell_side_angstrom": 15.028, "positions_angstrom": {"As": [[14.92, 11.548, 14.192], [6.597, 4.442, 7.114], [10.18, 5.191, 14.286], [0.48, 9.429, 7.619], [13.651, 1.818, 8.614], [5.486, 11.901, 7.056]], "Ge": [[5.4, 2.408, 4.735], [2.766, 5.416, 4.584], [9.427, 12.88, 14.192], [1.115, 8.238, 12.052], [7.562, 5.756, 11.42], [12.11, 2.841, 10.264], [7.845, 8.225, 14.04], [10.46, 2.464, 1.685], [12.416, 4.747, 6.762], [3.707, 6.607, 0.841], [5.552, 11.078, 0.261]], "Sb": [[0.708, 3.08, 12.624], [8.679, 13.796, 5.942], [1.77, 13.933, 4.413], [0.474, 10.457, 3.631], [12.91, 13.077, 13.163], [7.299, 8.395, 7.457], [12.601, 12.631, 6.469], [1.219, 5.189, 8.598], [7.301, 6.062, 3.516], [4.123, 9.235, 4.099], [14.721, 2.451, 1.937], [4.502, 8.432, 11.921]], "Te": [[13.611, 6.052, 8.992], [6.061, 6.173, 13.58], [4.693, 3.613, 10.757], [2.073, 1.112, 2.657], [0.639, 13.315, 8.314], [7.895, 3.056, 5.208], [9.332, 0.355, 3.012], [1.956, 7.293, 2.818], [6.594, 10.717, 4.979], [4.975, 9.679, 8.364], [9.508, 7.585, 11.882], [5.067, 13.719, 14.748], [11.777, 10.764, 2.566], [11.363, 14.186, 0.295], [13.61, 8.6, 12.503], [1.844, 4.407, 0.204], [12.884, 1.311, 3.932], [2.903, 11.292, 2.3], [7.667, 14.188, 12.552], [4.057, 2.728, 14.927], [13.967, 6.105, 4.943], [6.799, 0.554, 1.856], [13.338, 9.347, 6.12], [13.064, 4.669, 11.931], [2.007, 11.098, 6.21], [8.091, 11.747, 1.208], [4.698, 12.833, 10.55], [2.697, 8.709, 14.229], [6.534, 10.33, 12.778], [11.087, 1.118, 12.019], [4.455, 0.037, 8.928], [9.702, 7.542, 4.296], [14.218, 13.031, 3.526], [2.102, 5.884, 11.275], [10.934, 0.016, 7.037], [11.728, 11.693, 9.181], [9.995, 3.791, 9.051], [8.835, 3.393, 11.652], [1.13, 0.489, 6.63], [7.74, 12.399, 8.363], [0.541, 3.831, 4.726], [3.45, 1.643, 12.425], [2.061, 7.44, 6.813], [5.573, 6.622, 5.768], [6.531, 1.609, 9.988], [4.284, 3.092, 6.998], [3.037, 13.157, 12.919], [9.407, 14.617, 10.263], [8.69, 9.576, 9.972], [12.116, 3.177, 14.288], [11.446, 3.667, 3.861], [4.581, 4.142, 2.88], [10.806, 11.181, 12.786], [13.593, 14.544, 9.914], [10.055, 6.221, 6.754], [0.93, 2.278, 9.745], [5.979, 8.279, 2.085], [11.069, 9.102, 8.312], [1.184, 13.367, 0.489], [5.212, 14.9, 4.223], [14.512, 0.992, 14.247], [13.944, 6.579, 14.61], [7.867, 1.672, 14.173], [8.423, 4.128, 0.941], [11.578, 6.677, 1.054], [14.156, 11.097, 10.456], [2.267, 10.101, 10.681], [6.002, 6.53, 9.438], [14.001, 9.936, 1.025], [9.766, 9.307, 1.057], [10.242, 11.524, 5.274]]}}, "run_times": ["melt and quench on a learned NEP in LAMMPS, and an anneal on PET-MAD-S 1.6, 6 runs (100 atoms): 722 to 868 s each on 4 vCPUs (Intel Xeon).", "r²SCAN+rVV10 relaxation in VASP, 6 runs (100 atoms): 701 to 1,724 s each on 16 vCPUs (AMD EPYC, Intel Xeon).", "a step, with no result, 4 runs: 74 to 10,096 s each on 16 vCPUs (AMD EPYC, Intel Xeon).", "r²SCAN+rVV10 elastic constants in VASP, 6 runs (100 atoms): 786 to 1,957 s each on 16 vCPUs (AMD EPYC, Intel Xeon).", "HSE06 levels in VASP, 4 runs (100 atoms): 189 to 284 s each on 16 vCPUs (AMD EPYC, Intel Xeon).", "r²SCAN optical spectrum in VASP, 4 runs (100 atoms): 353 to 804 s each on 16 vCPUs (AMD EPYC, Intel Xeon)."]}